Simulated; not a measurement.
{"formula": "Sr2Co2O5", "space_group": "Ima2", "property": "relaxed structure and ground state", "method": {"name": "PBEsol", "program": "dft", "in_general": "The crystal is relaxed with density functional theory in a plane-wave PAW code, using PBEsol, a GGA functional, with spin. DFT starts from a learned potential's guess (PET-MAD or PET-OMat) where that lies near the starting structure, and from the starting structure too where the guess goes far. A few collinear magnetic orders are tried wherever a moment survives, and the relaxation keeps the starting symmetry unless such an order lowers it. All this is at 0 K, for perfectly ordered crystals, without zero-point energy, spin–orbit coupling, a Hubbard U or long-range dispersion forces.", "caveats": ["The ground state's runs didn't search the filling of the open d or f shell, so a state of lower energy, perhaps with a gap, may have been missed."]}, "values": {"volume_Å3_per_atom": 12.59, "density_g_per_cm3": 5.47, "formation_energy_eV_per_atom": -1.863, "band_gap_eV": 0.0, "magnetic_order": "ferrimagnetic", "net_spin_moment_μB_per_formula_unit": 0.42, "largest_atomic_spin_moment_μB": 1.92}, "structure": {"cell": {"a": 15.774, "b": 5.38, "c": 5.342}, "sites": [["Sr", "8c", 0.1095, 0.0076, 0], ["Co", "4a", 0, 0, 0.5007], ["Co", "4b", 0.25, 0.5693, 0.0354], ["O", "4b", 0.25, 0.6379, 0.3629], ["O", "8c", 0.0034, 0.749, 0.2508], ["O", "8c", 0.1418, 0.0284, 0.4875]], "relaxed_in": "PBEsol", "starting_structure": "a measured one from the Crystallography Open Database", "before_relaxation": {"space_group": "Ima2", "cell": {"a": 15.778, "b": 5.574, "c": 5.47}, "sites": [["Sr", "8c", 0.1116, 0.0102, 0], ["Co", "4a", 0, 0, 0.496], ["Co", "4b", 0.25, 0.563, 0.02], ["O", "4b", 0.25, 0.6284, 0.372], ["O", "8c", 0.0055, 0.7456, 0.249], ["O", "8c", 0.1425, 0.0376, 0.504]]}}, "measured": ["Measured at an unlisted temperature: a = 15.778 Å, b = 5.574 Å and c = 5.470 Å (Solid State Sciences 10, 1924, 2008; COD 1528661). The relaxed volume is 5.8% smaller. In the measured cell, the relaxed fractional coordinates put every atom within 0.11 Å of its measured place."], "notes_on_the_results": {"notes": ["Relaxed Sr₂Co₂O₅: space group Ima2, 18 atoms in the primitive cell, 12.59 Å³ per atom, 5.47 g/cm³", "Neighbours: Sr has 9 O at 2.46 to 2.93 Å. Co1 has 6 O (2 at 1.89, 2 at 1.90 and 2 at 2.24 Å) [CoO₆ octahedron, uneven bonds]. Co2 has 4 O (1 at 1.79, 2 at 1.80 and 1 at 1.82 Å) [CoO₄, with angles of 100, 101, 108 and 142°]. O1 has 2 Co at 1.79 and 1.82 Å (132° apart) and 2 Sr at 2.46 Å. O2 has 2 Co at 1.89 and 1.90 Å (177° apart) and 4 Sr at 2.55 to 2.58 Å. O3 has 2 Co at 1.80 and 2.24 Å (157° apart) and 4 Sr at 2.55 to 2.93 Å. The shortest Sr–Co distance is 3.16 Å, Co–Co 3.30 Å and Sr–Sr 3.46 Å.", "Formation energy: −1.863 eV per atom, from fcc Sr (space group Fm-3m), ferromagnetic hcp Co (space group P6_3/mmc) and O₂ molecules.", "Magnetism: undecided, since the lowest states are too close to rank with confidence. One has a net moment of 1.2 μB per formula unit, and the results here are for another, which is ferrimagnetic, with a net moment of 0.42 μB per formula unit (μ₀M = 0.043 T). Spins are parallel out to 3.79 Å, and opposed in all of the Co1–Co2 pairs at 3.97 Å and in none of the Co2–Co2 pairs at 4.35 Å. The pairs that O bridges at over 140° are Co–O–Co at 3.79 Å (177°), all parallel; and Co–O–Co at 3.97 Å (157°), all opposed. The moments within atomic spheres, whose radii are about 0.4 of each atom's shortest bond and so grow with it, are Co1 1.92, Co2 −1.41, O1 −0.15, O2 0.13, O3 −0.06 μB.", "This is the lowest state found from 16 collinear starts. On the structure relaxed from parallel spins, rougher runs with fewer k-points give the states these energies in meV per Co, by the share of pairs that are opposed: this order (none of Co2–Co2 at 3.25 Å, none of Co1–Co1 at 3.75 Å and all of Co1–Co2 at 4.06 Å), −56; none of Co2–Co2 at 3.25 Å, none of Co1–Co1 at 3.75 Å and half of Co1–Co2 at 4.06 Å, −35; all of Co2–Co2 at 3.25 Å, none of Co1–Co1 at 3.75 Å and half of Co1–Co2 at 4.06 Å, −16.9; parallel, 0; all of Co2–Co2 at 3.25 Å, all of Co1–Co1 at 3.75 Å and all of Co1–Co2 at 4.06 Å, +85. With each relaxed and with the full k-points, this state lies 62 meV per Co below parallel spins. The list leaves out further states, from +27 up.", "Band gap (PBEsol): none, so it is a metal. The density of states at the Fermi level, averaged over about 0.1 eV, is 0.51 per eV per atom. Its spin polarisation is 22%, in favour of the minority spin."]}, "run_times": {"this_calculation": ["PBEsol single point, 9 runs: from 27 s (18 atoms, 120 k-points, light settings) to 98 s (36 atoms, 36 k-points, spin-polarised, light settings) on 4 vCPUs, summing to 5.8 min.", "PBEsol single point, 12 runs (spin-polarised): from 9 s (18 atoms, 120 k-points, light settings) to 67 s (36 atoms, 196 k-points) on 16 vCPUs, summing to 5.9 min.", "PBEsol relaxation, 7 runs (spin-polarised): from 22 s (18 atoms, 147 k-points, 7 steps) to 3.0 min (36 atoms, 90 k-points, 8 steps) on 16 vCPUs, summing to 8.0 min.", "PBEsol single point (18 atoms, 120 k-points, spin-polarised, light settings): 2.0 min on 16 vCPUs (AMD EPYC).", "PBEsol single point with band energies (18 atoms, 392 k-points, bands at 169 k-points, spin-polarised): 1.8 min on 16 vCPUs (Intel Xeon).", "Together these used 5.1 vCPU-hours."]}}